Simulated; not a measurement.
{"formula": "CrV2S6", "space_group": "P2/c", "property": "Bader charges", "method": {"name": "r²SCAN+rVV10, with Bader's analysis of the density", "program": "our DFT code", "known_error": "In our tests on over 100 crystals, our DFT code's and VASP's mean charges of an element differed by 0.01 e in the median, and by about 0.3 e at most, in perchlorates, where our DFT code's match a calculation with all the electrons."}, "notes": ["A Bader charge is not an oxidation state: in a salt it's usually smaller, and in an alloy it also counts how the atoms share the space.", "Our own script averages the atoms' charges, and gives any maximum of the density on a bond between two like atoms of a non-metal or metalloid to those atoms.", "The remaining notes are on the crystal's structure and ground state.", "r²SCAN+rVV10 can choose the wrong magnetic order, or give one to a crystal that really has none."], "caution": "The crystal's structure or ground state is in some doubt; see the notes after the results.", "structure": {"cell": {"a": 7.074, "b": 3.262, "c": 15.059, "beta": 109.26}, "sites": [["Cr", "2e", 0, 0.2451, 0.25], ["V", "4g", 0.3294, 0.3303, 0.912], ["S", "4g", 0.0884, 0.2416, 0.4157], ["S", "4g", 0.2441, 0.2571, 0.7524], ["S", "4g", 0.4243, 0.2343, 0.0801]], "relaxed_in": "r²SCAN+rVV10", "starting_structure": "a calculated one from the Alexandria database"}, "values": {"mean_charges_e": {"Cr": 1.36, "V": 1.6, "S": -0.76}, "mean_basin_volumes_Å3": {"Cr": 9.0, "V": 8.6, "S": 23.0}}, "ground_state": {"method": "r²SCAN+rVV10", "program": "our DFT code", "energy_above_hull_meV_per_atom": 61, "magnetic_order": "antiferromagnetic"}, "notes_on_the_results": {"notes": ["The remaining notes are on the crystal's structure and ground state.", "The crystal's relaxation began in space group C2/m with 9 atoms in the primitive cell, and didn't keep that symmetry.", "The pattern of the opposed spins is in doubt, since the order that was lowest in rougher runs seems to lack a change of structure by which the ground state gained.", "Against the structure on which the magnetic orders were first compared, the lowest one's relaxation strains the crystal by up to 1.7% and shifts atoms by up to 0.27 Å.", "Calculated moments can open a gap as narrow as this crystal's in one that is really a metal, as r²SCAN's do in TaSe₂, though a real gap may also be wider."]}, "run_times": {"this_property": ["Our DFT code, r²SCAN+rVV10 single point with Bader charges (36 atoms, 192 k-points, spin-polarised): 3.0 min on 16 vCPUs (AMD EPYC)."]}}